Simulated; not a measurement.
{"formula": "TiMo2Se4S2", "space_group": "P3m1", "property": "band gap", "method": {"name": "HSE06, without phonons or spin–orbit coupling", "program": "dft", "known_error": "In our tests HSE06 closed several narrow gaps, of up to 0.3 eV, and an optical one of 0.75 eV. A zero can also be false where the real crystal has a lower symmetry."}, "notes": ["The calculation keeps the crystal's symmetry, so it could miss a gap that needs orbitals or charges to order, or atoms to pair."], "caution": "The crystal's structure or ground state is in some doubt; see the notes after the results.", "values": {"band_gap_eV": 0.0}, "structure": {"cell": {"a": 3.315, "c": 19.614}, "sites": [["Ti", "1a", 0, 0, 0], ["Mo", "1a", 0, 0, 0.348], ["Mo", "1b", "1/3", "2/3", 0.6791], ["Se", "1a", 0, 0, 0.595], ["Se", "1a", 0, 0, 0.7635], ["Se", "1b", "1/3", "2/3", 0.2637], ["Se", "1b", "1/3", "2/3", 0.4322], ["S", "1b", "1/3", "2/3", 0.0764], ["S", "1b", "1/3", "2/3", 0.9233]], "relaxed_in": "r²SCAN+rVV10", "starting_structure": "a calculated one from the Alexandria database"}, "ground_state": {"method": "r²SCAN+rVV10", "program": "dft", "energy_above_hull_meV_per_atom": 70, "band_gap_eV": 0.0, "magnetic_order": "none"}, "notes_on_the_results": {"notes": ["The valence and conduction bands overlap, by at least 0.07 eV.", "The remaining notes are on the crystal's structure and ground state.", "The ground state's bands, in r²SCAN+rVV10, touch or overlap only slightly, and that functional can close a real gap."]}, "run_times": {"this_property": ["HSE06 single point with band energies (9 atoms, 144 k-points, bands at 5 k-points): 63 min on 16 vCPUs (AMD EPYC).", "HSE06 single point (9 atoms, 144 k-points): 42 min on 16 vCPUs (AMD EPYC).", "Together these used 28 vCPU-hours."]}}